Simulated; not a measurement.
{"formula": "PdP2O6", "space_group": "Pmna", "property": "relaxed structure and formation energy", "method": {"name": "r²SCAN", "program": "dft", "known_error": "On oxides and halides in our tests, it missed measured formation enthalpies by 0.07 eV per atom and volumes by 1% on average. Its competing phases and elements may have used any of our builds. Put on one zero, their energies agreed within 0.13 meV per atom in nine of ten, but about one magnetic run in fifty ended in another state."}, "notes": ["A learned potential took the relaxation's first steps, and DFT finished it. No distortion of lower symmetry was looked for, except any that an order of spins or orbitals brings, so the crystal may be unstable against one.", "The hull is built from a list of measured and predicted phases of these elements, in the same method. Most of those were relaxed by a learned potential and then loosely by DFT, which in a few left the potential's cell as it was.", "In our tests the cohesive energies of 22 transition metals missed by 0.4 eV per atom on average, and a compound carries its elements' errors in proportion.", "A label such as O1 counts that element's sites, in the structure's order.", "The formation energy is relative to fcc Pd (ferromagnetic in r²SCAN, unlike the real metal; the moments lower that metal by about 10 meV per Pd atom), black P (measured enthalpies usually start from red P or else from white P, which lies higher) and O₂ molecules.", "Our list of phases has no other structure of this formula, so none was compared.", "In our tests on compounds of Rh, Ir, Pd, Pt or Au with oxygen or a halogen, the gap in r²SCAN was typically 30 to 50% narrower than HSE06's, which may itself be too wide."], "structure": {"cell": {"a": 12.493, "b": 4.583, "c": 4.271}, "sites": [["Pd", "2a", 0, 0, 0], ["P", "4f", 0.1722, 0.5, 0], ["O", "4g", 0.25, 0.3523, 0.25], ["O", "8i", 0.1135, 0.2642, 0.8287]], "relaxed_in": "r²SCAN", "before_relaxation": {"source": "a measured one from the Crystallography Open Database", "space_group": "Pmna", "cell": {"a": 12.472, "b": 4.571, "c": 4.233}, "sites": [["Pd", "2a", 0, 0, 0], ["P", "4f", 0.1722, 0.5, 0], ["O", "4g", 0.25, 0.3519, 0.25], ["O", "8i", 0.1129, 0.2658, 0.8308]]}}, "values": {"formation_energy_eV_per_atom": -1.869, "energy_above_hull_meV_per_atom": 0, "cohesive_energy_eV_per_atom": 4.97, "band_gap_eV": 2.21, "gap_is_direct": false, "least_direct_gap_eV": 2.26, "density_g_per_cm3": 3.59, "volume_Å3_per_atom": 13.59, "magnetic_order": "none", "dimensions_of_bonding": 3, "is_polar": false, "nearest_neighbours_Å": {"P–O": 1.5, "Pd–O": 2.0}, "neighbours": {"Pd": "4 O at 2.00 Å [PdO₄ square]", "P": "4 O (2 at 1.50 and 2 at 1.59 Å)", "O1": "2 P at 1.59 Å (130° apart)", "O2": "1 P at 1.50 Å and 1 Pd at 2.00 Å (P–O–Pd 127°)"}, "lowest_mixture_of_other_formulas": [{"formula": "Pd2P2O7", "space_group": "C2/c", "share_of_atoms": 0.611, "formation_energy_eV_per_atom": -1.638, "structure_is_from": "the Materials Project"}, {"formula": "P2O5", "space_group": "Pnma", "share_of_atoms": 0.389, "formation_energy_eV_per_atom": -2.118, "structure_is_from": "the Materials Project"}], "energy_above_that_mixture_meV_per_atom": -44}, "measured": ["Measured at an unlisted temperature: a = 12.472 Å, b = 4.571 Å and c = 4.233 Å (Doklady Akademii Nauk SSSR 242, 829, 1978; COD 1530535). The relaxed volume is 1.3% larger. In the measured cell, the relaxed fractional coordinates put every atom within 0.02 Å of its measured place.", "Measured: volume 13.41 Å³/atom (diffraction)."], "notes_on_the_results": {"notes": ["Through its 4 O, Pd shares corners with 4 P. Through its 4 O, P shares corners with 2 Pd and 2 P (P–O–P 130°).", "The relaxed crystal is itself among the listed phases, one from the Materials Project, and the Materials Project or the COD lists a sample in its space group.", "No moments survive from a start with parallel spins.", "The band gap is indirect, from the zone-boundary point k = (0.5, 0.5, 0.5) to Γ. The least direct gap lies at a point near k = (0, 0, 0.45). Here k is in the reciprocal axes of the conventional cell."]}, "run_times": {"relaxation_and_ground_state": ["r²SCAN single point, 2 runs (18 atoms): 13 s (40 k-points, spin-polarised) and 17 s (168 k-points) on 4 vCPUs (AMD EPYC).", "r²SCAN relaxation (18 atoms, 40 k-points, 6 steps): 15 s on 4 vCPUs (AMD EPYC).", "r²SCAN single point with band energies (18 atoms, 40 k-points, bands at 67 k-points): 7 s on 16 vCPUs (AMD EPYC).", "r²SCAN single point with band energies, 2 runs (18 atoms, 40 k-points): 8 s (bands at 7 k-points) and 11 s (bands at 27 k-points) on 4 vCPUs (AMD EPYC).", "Together these used 6.1 vCPU-minutes."]}}